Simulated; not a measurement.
{"formula": "Y5GaS9", "space_group": "P-1", "property": "refractive index and optical absorption", "method": {"name": "r²SCAN+rVV10 by independent particles, moved to HSE06's gap, without excitons, local fields, phonons or spin–orbit coupling", "program": "dft", "known_error": "In our tests on 54 crystals with direct gaps over 1.2 eV, it missed the refractive index measured below the gap by 3% on average, while Abbe numbers were about a quarter too high, and absorption near the edge was often only half the measured."}, "notes": ["The onsets share the error of HSE06's gap. In our tests on 150 semiconductors to which it gave 1 to 4 eV, HSE06 missed the measured gap by 0.3 eV on average, and was up to about 1 eV too narrow in ionic ones.", "The remaining notes are on the crystal's structure and ground state.", "The gap in r²SCAN+rVV10 is typically 20 to 30% too narrow, by our tests."], "values": {"refractive_index_at_long_wavelengths": 2.32, "electronic_permittivity": 5.38, "refractive_index_at_589_nm": 2.45, "refractive_index_at_589_nm_by_polarisation": {"at 29° from b": 2.42, "at 26° from c": 2.45, "at 26° from a": 2.47}, "birefringence_at_long_wavelengths": 0.039, "birefringence_at_589_nm": 0.045, "abbe_number": 13, "onset_of_direct_absorption_at_1_per_μm_eV": 3.29, "onset_above_band_gap_eV": 0.47, "onset_of_direct_absorption_at_10_per_μm_eV": 3.75, "direct_absorption_at_589_nm_per_μm": 0, "efficiency_of_an_ideal_solar_cell_0.5_μm_thick_by_direct_absorption_percent": 2.2}, "structure": {"cell": {"a": 7.938, "b": 10.174, "c": 10.308, "alpha": 106.14, "beta": 100.08, "gamma": 101.85}, "sites": [["Y", "2i", 0.0372, 0.1953, 0.4577], ["Y", "2i", 0.1359, 0.8557, 0.2214], ["Y", "2i", 0.2486, 0.4883, 0.0144], ["Y", "2i", 0.3118, 0.8191, 0.8756], ["Y", "2i", 0.3624, 0.1571, 0.7641], ["Ga", "2i", 0.379, 0.5963, 0.474], ["S", "2i", 0.0509, 0.6675, 0.9567], ["S", "2i", 0.0888, 0.9793, 0.813], ["S", "2i", 0.1406, 0.3228, 0.7382], ["S", "2i", 0.1927, 0.659, 0.606], ["S", "2i", 0.2279, 0.0036, 0.4929], ["S", "2i", 0.3323, 0.3528, 0.3995], ["S", "2i", 0.3484, 0.6772, 0.2839], ["S", "2i", 0.4171, 0.9919, 0.1534], ["S", "2i", 0.4812, 0.334, 0.0371]], "relaxed_in": "r²SCAN+rVV10", "starting_structure": "a guess, made by putting other elements into another crystal's structure, and relaxing or resizing it with learned potentials"}, "ground_state": {"method": "r²SCAN+rVV10", "program": "dft", "energy_above_hull_meV_per_atom": 30, "magnetic_order": "none"}, "notes_on_the_results": {"notes": ["Every transition is moved up by 0.60 eV, which makes the least direct gap 2.85 eV, as in HSE06. The band gap in HSE06 is 2.82 eV, and without phonons nothing is absorbed between the two.", "The transition across r²SCAN+rVV10's least direct gap, at Γ, is forbidden or nearly so: its Kane energy 2|p|²/m is under 0.01 eV. The first transition at that point whose mean Kane energy is 1 eV or more lies 1.06 eV higher.", "Direct absorption that is under 1 per μm, but can still matter in a thick piece, begins at the least direct gap of 2.85 eV.", "Some polarisation reaches 1 per μm at 3.26 eV, and at 3.35 eV all of them do, a spread of 0.09 eV. The first polarisation lies at 30° from b and the last at 45° from a, 85° apart.", "Up to 10 eV, the mean ε₂, smoothed by 0.1 eV, has peaks of 6.3 at 4.5 eV and 7.3 at 7.2 eV.", "Sunlight (AM1.5G) offers 2.9 mA/cm² above the band gap of 2.82 eV, of which a film 500 nm thick on a mirror, with no reflection at its front, absorbs 1.0. With only the radiative loss of a perfect absorber with that gap, a film's efficiency would be 2.2%."]}, "run_times": {"this_property": ["HSE06 single point with band energies (30 atoms, 12 k-points, bands at 4 k-points): 37 s on 32 vCPUs (AMD EPYC).", "r²SCAN+rVV10 single point with independent-particle optics (30 atoms, 36 k-points, 309 bands, k·p interpolation between the k-points): 1.9 min on 16 vCPUs (AMD EPYC).", "r²SCAN+rVV10 single point with independent-particle optics (30 atoms, 36 k-points, 1 k-point for the optics, 102 empty bands): 45 s on 16 vCPUs (AMD EPYC).", "Together these used 62 vCPU-minutes."]}}